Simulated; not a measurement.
{"series": "surface segregation, as the face changes (dopant: Sb; its sublattice: anion sites; crystal: GaAs; cover: none; strain: strained by +3.0% in its plane)", "what_changes": "the face", "about": "These values are gathered from the members' own records, and the series may have further members that aren't given here. A pair of members is compared in the methods that have both. The methods disagree on it if two put it in opposite orders, each by more than any stated margin, and it's otherwise too close to tell if one is within that margin. Signs are counted likewise. A percentage is null where the mean size is within the margin. Agreement between methods doesn't show that they're right.", "quantities": [{"quantity": "the segregation energy from a deep layer to the lowest site in the outermost layer of the atoms that it replaces, with any cover left in place, in eV", "methods_and_checks": ["Plane-wave PAW DFT on slabs in the DFT code, with no zero-point terms. The structures were relaxed with r²SCAN+rVV10, and any other method is a single point on those. This sort of step missed our check against measurements. Against 6 measured segregation enthalpies on Si(001) and Ge(001), r²SCAN+rVV10 was off by 0.29 eV on average (53% of their mean size), and too low in 4. On the same structures the error was 0.30 eV (53%) in HSE06-D3(BJ), 0.26 eV (47%) in rev-vdW-DF2, 0.28 eV (51%) in RPBE. Of 9 differences over 0.3 eV between those cases, r²SCAN+rVV10 had the right sign in 8, and was off by 0.39 eV (72%) on average. The references are all one laboratory's, from growth that may not have reached equilibrium, and no compound was checked. RPBE has no dispersion term, so can put a state that dispersion binds, as it does a large adsorbed molecule, far too high. The methods' agreement is therefore also counted without it. "], "members": [{"member": "(001)-c(4×4)β", "r²SCAN+rVV10": -0.72, "HSE06-D3(BJ)": -0.67, "rev-vdW-DF2": -0.64, "RPBE": -0.66, "ωB97M-V": -0.71}, {"member": "(110)", "r²SCAN+rVV10": -0.28, "HSE06-D3(BJ)": -0.21, "rev-vdW-DF2": -0.3, "RPBE": -0.32, "ωB97M-V": -0.24}], "agreement": {"margin": 0.03, "all methods but RPBE": {"on_each_member's_sign": {"agree": 2, "disagree": 0}, "on_each_pair's_order": {"agree": 1, "disagree": 0}}, "all methods": {"on_each_member's_sign": {"agree": 2, "disagree": 0}, "on_each_pair's_order": {"agree": 1, "disagree": 0}}, "HSE06-D3(BJ) against r²SCAN+rVV10": {"on_each_member's_sign": {"agree": 2, "disagree": 0}, "on_each_pair's_order": {"agree": 1, "disagree": 0}, "mean_difference": 0.06, "mean_absolute_difference_as_percent_of_the_mean_size": 12.0, "mean_absolute_difference_in_changes_between_members_as_percent_of_their_mean_size": 4.5}, "rev-vdW-DF2 against r²SCAN+rVV10": {"on_each_member's_sign": {"agree": 2, "disagree": 0}, "on_each_pair's_order": {"agree": 1, "disagree": 0}, "mean_difference": 0.03, "mean_absolute_difference_as_percent_of_the_mean_size": 10.0, "mean_absolute_difference_in_changes_between_members_as_percent_of_their_mean_size": 22.7}, "ωB97M-V against r²SCAN+rVV10": {"on_each_member's_sign": {"agree": 2, "disagree": 0}, "on_each_pair's_order": {"agree": 1, "disagree": 0}, "mean_difference": 0.025, "mean_absolute_difference_as_percent_of_the_mean_size": 5.0, "mean_absolute_difference_in_changes_between_members_as_percent_of_their_mean_size": 6.8}, "RPBE against r²SCAN+rVV10": {"on_each_member's_sign": {"agree": 2, "disagree": 0}, "on_each_pair's_order": {"agree": 1, "disagree": 0}, "mean_difference": 0.01, "mean_absolute_difference_as_percent_of_the_mean_size": 10.0, "mean_absolute_difference_in_changes_between_members_as_percent_of_their_mean_size": 22.7}}}, {"quantity": "the segregation energy from a deep layer to the lowest site in the second outermost layer of the atoms that it replaces, with any cover left in place, in eV", "methods_and_checks": ["Plane-wave PAW DFT on slabs in the DFT code, with no zero-point terms. The structures were relaxed with r²SCAN+rVV10, and any other method is a single point on those. This sort of step missed our check against measurements. Against 6 measured segregation enthalpies on Si(001) and Ge(001), r²SCAN+rVV10 was off by 0.29 eV on average (53% of their mean size), and too low in 4. On the same structures the error was 0.30 eV (53%) in HSE06-D3(BJ), 0.26 eV (47%) in rev-vdW-DF2, 0.28 eV (51%) in RPBE. Of 9 differences over 0.3 eV between those cases, r²SCAN+rVV10 had the right sign in 8, and was off by 0.39 eV (72%) on average. The references are all one laboratory's, from growth that may not have reached equilibrium, and no compound was checked. RPBE has no dispersion term, so can put a state that dispersion binds, as it does a large adsorbed molecule, far too high. The methods' agreement is therefore also counted without it. "], "members": [{"member": "(001)-c(4×4)β", "r²SCAN+rVV10": -0.43, "HSE06-D3(BJ)": -0.39, "rev-vdW-DF2": -0.4, "RPBE": -0.39, "ωB97M-V": -0.42}, {"member": "(110)", "r²SCAN+rVV10": -0.03, "HSE06-D3(BJ)": -0.01, "rev-vdW-DF2": -0.05, "RPBE": -0.05, "ωB97M-V": -0.01}], "agreement": {"margin": 0.03, "all methods but RPBE": {"on_each_member's_sign": {"agree": 1, "disagree": 0, "too_close_to_tell": 1}, "on_each_pair's_order": {"agree": 1, "disagree": 0}}, "all methods": {"on_each_member's_sign": {"agree": 1, "disagree": 0, "too_close_to_tell": 1}, "on_each_pair's_order": {"agree": 1, "disagree": 0}}, "HSE06-D3(BJ) against r²SCAN+rVV10": {"on_each_member's_sign": {"agree": 1, "disagree": 0, "too_close_to_tell": 1}, "on_each_pair's_order": {"agree": 1, "disagree": 0}, "mean_difference": 0.03, "mean_absolute_difference_as_percent_of_the_mean_size": 13.0, "mean_absolute_difference_in_changes_between_members_as_percent_of_their_mean_size": 5.0}, "rev-vdW-DF2 against r²SCAN+rVV10": {"on_each_member's_sign": {"agree": 1, "disagree": 0, "too_close_to_tell": 1}, "on_each_pair's_order": {"agree": 1, "disagree": 0}, "mean_difference": 0.005, "mean_absolute_difference_as_percent_of_the_mean_size": 10.9, "mean_absolute_difference_in_changes_between_members_as_percent_of_their_mean_size": 12.5}, "ωB97M-V against r²SCAN+rVV10": {"on_each_member's_sign": {"agree": 1, "disagree": 0, "too_close_to_tell": 1}, "on_each_pair's_order": {"agree": 1, "disagree": 0}, "mean_difference": 0.015, "mean_absolute_difference_as_percent_of_the_mean_size": 6.5, "mean_absolute_difference_in_changes_between_members_as_percent_of_their_mean_size": 2.5}, "RPBE against r²SCAN+rVV10": {"on_each_member's_sign": {"agree": 1, "disagree": 0, "too_close_to_tell": 1}, "on_each_pair's_order": {"agree": 1, "disagree": 0}, "mean_difference": 0.01, "mean_absolute_difference_as_percent_of_the_mean_size": 13.0, "mean_absolute_difference_in_changes_between_members_as_percent_of_their_mean_size": 15.0}}}]}